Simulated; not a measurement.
{"series": "Loss of an alkene from NiPr2 in M(NiPr2)3, in the gas", "what_changes": "the central atom, M", "about": "These values are gathered from the members' own records, and the series may have further members that aren't given here. A pair of members is compared in the methods that have both. The methods disagree on it if two put it in opposite orders, each by more than any stated margin, and it's otherwise too close to tell if one is within that margin. Signs are counted likewise. A percentage is null where the mean size is within the margin. Agreement between methods doesn't show that they're right.", "quantities": [{"quantity": "the reaction's enthalpy at 298 K, in kJ/mol", "methods_and_checks": ["Single points, in Gaussian bases, on PBE0-D3(BJ) structures, with shared vibrational and spin–orbit terms. CCSD(T) is in a triple-zeta basis, with MP2's correction to quadruple zeta. A member may never have been made. The check that follows covers only the members that are marked as within it. On 16 measured enthalpies of reductive elimination (of H2, CH4, SiH4 or a halogen, mostly from groups 13 and 14), ωB97M-V is off by a mean of 11 kJ/mol (3.7%), and passes the marks that were set beforehand."], "members": [{"member": "Sc(NiPr2)3", "ωB97M-V": 68.3, "PBE0-D3(BJ)": 76.9, "r²SCAN-D4": 66.6, "ωB97M(2)": 68.5}, {"member": "Y(NiPr2)3", "ωB97M-V": 81.2, "PBE0-D3(BJ)": 91.0, "r²SCAN-D4": 80.3, "ωB97M(2)": 82.8}, {"member": "La(NiPr2)3", "ωB97M-V": 82.1, "PBE0-D3(BJ)": 87.6, "r²SCAN-D4": 81.2, "ωB97M(2)": 82.2}, {"member": "B(NiPr2)3", "ωB97M-V": 36.6, "PBE0-D3(BJ)": 43.5, "r²SCAN-D4": 33.6, "ωB97M(2)": 37.9}, {"member": "Al(NiPr2)3", "ωB97M-V": 38.5, "PBE0-D3(BJ)": 42.8, "r²SCAN-D4": 33.2, "ωB97M(2)": 37.4}, {"member": "Ga(NiPr2)3", "ωB97M-V": 46.4, "PBE0-D3(BJ)": 51.8, "r²SCAN-D4": 42.0, "ωB97M(2)": 46.3}, {"member": "In(NiPr2)3", "ωB97M-V": 59.4, "PBE0-D3(BJ)": 65.2, "r²SCAN-D4": 55.9, "ωB97M(2)": 58.7}, {"member": "P(NiPr2)3", "ωB97M-V": 43.8, "PBE0-D3(BJ)": 48.7, "r²SCAN-D4": 34.5, "ωB97M(2)": 40.1}, {"member": "As(NiPr2)3", "ωB97M-V": 46.7, "PBE0-D3(BJ)": 50.4, "r²SCAN-D4": 36.7, "ωB97M(2)": 43.6}, {"member": "Sb(NiPr2)3", "ωB97M-V": 47.3, "PBE0-D3(BJ)": 53.7, "r²SCAN-D4": 42.7, "ωB97M(2)": 47.4}, {"member": "Bi(NiPr2)3", "ωB97M-V": 42.9, "PBE0-D3(BJ)": 52.0, "r²SCAN-D4": 38.8, "ωB97M(2)": 42.5}], "agreement": {"margin": 4.0, "all methods": {"on_each_member's_sign": {"agree": 11, "disagree": 0}, "on_each_pair's_order": {"agree": 39, "disagree": 0, "too_close_to_tell": 16}}, "PBE0-D3(BJ) against ωB97M-V": {"on_each_member's_sign": {"agree": 11, "disagree": 0}, "on_each_pair's_order": {"agree": 43, "disagree": 0, "too_close_to_tell": 12}, "mean_difference": 6.4, "mean_absolute_difference_as_percent_of_the_mean_size": 11.9, "mean_absolute_difference_in_changes_between_members_as_percent_of_their_mean_size": 12.8}, "r²SCAN-D4 against ωB97M-V": {"on_each_member's_sign": {"agree": 11, "disagree": 0}, "on_each_pair's_order": {"agree": 39, "disagree": 0, "too_close_to_tell": 16}, "mean_difference": -4.34, "mean_absolute_difference_as_percent_of_the_mean_size": 8.0, "mean_absolute_difference_in_changes_between_members_as_percent_of_their_mean_size": 18.6}, "ωB97M(2) against ωB97M-V": {"on_each_member's_sign": {"agree": 11, "disagree": 0}, "on_each_pair's_order": {"agree": 42, "disagree": 0, "too_close_to_tell": 13}, "mean_difference": -0.527, "mean_absolute_difference_as_percent_of_the_mean_size": 2.1, "mean_absolute_difference_in_changes_between_members_as_percent_of_their_mean_size": 9.9}}}, {"quantity": "the saddle point's enthalpy over the separate reactants at 298 K, in kJ/mol", "methods_and_checks": ["Single points, in Gaussian bases, on PBE0-D3(BJ) structures, with shared vibrational and spin–orbit terms. CCSD(T) is in a triple-zeta basis, with MP2's correction to quadruple zeta. A member may never have been made. The check that follows covers only the members that are marked as within it. A check on 9 measured activation energies (of β-hydride elimination from alkyls of B, Al and Ga, and of the decay of SiH4, Si2H6 and GeH4) missed its marks, as only 5 gave a saddle in PBE0. With ωB97M-V added for such saddles, 9 of the same cases give one, and ωB97M-V is off by a mean of 10 kJ/mol (6.3%), and most on Si2H6, whose saddle lies under its products. Its changes between like molecules are 83% off, and too few are clear for a verdict."], "members": [{"member": "B(NiPr2)3", "ωB97M-V": 287.4, "PBE0-D3(BJ)": 284.9, "r²SCAN-D4": 279.5, "ωB97M(2)": 289.7}, {"member": "Al(NiPr2)3", "ωB97M-V": 269.0, "PBE0-D3(BJ)": 262.3, "r²SCAN-D4": 259.5, "ωB97M(2)": 271.2}, {"member": "Ga(NiPr2)3", "ωB97M-V": 267.8, "PBE0-D3(BJ)": 259.9, "r²SCAN-D4": 254.2, "ωB97M(2)": 270.1}, {"member": "In(NiPr2)3", "ωB97M-V": 246.3, "PBE0-D3(BJ)": 235.8, "r²SCAN-D4": 229.2, "ωB97M(2)": 245.9}, {"member": "P(NiPr2)3", "ωB97M-V": 271.1, "PBE0-D3(BJ)": 263.4, "r²SCAN-D4": 256.9, "ωB97M(2)": 269.3}, {"member": "As(NiPr2)3", "ωB97M-V": 265.8, "PBE0-D3(BJ)": 256.7, "r²SCAN-D4": 247.9, "ωB97M(2)": 265.2}, {"member": "Sb(NiPr2)3", "ωB97M-V": 265.5, "PBE0-D3(BJ)": 257.3, "r²SCAN-D4": 251.2, "ωB97M(2)": 266.3}, {"member": "Bi(NiPr2)3", "ωB97M-V": 237.0, "PBE0-D3(BJ)": 229.0, "r²SCAN-D4": 221.3, "ωB97M(2)": 238.4}], "agreement": {"margin": 4.0, "all methods": {"on_each_member's_sign": {"agree": 8, "disagree": 0}, "on_each_pair's_order": {"agree": 19, "disagree": 0, "too_close_to_tell": 9}}, "PBE0-D3(BJ) against ωB97M-V": {"on_each_member's_sign": {"agree": 8, "disagree": 0}, "on_each_pair's_order": {"agree": 20, "disagree": 0, "too_close_to_tell": 8}, "mean_difference": -7.58, "mean_absolute_difference_as_percent_of_the_mean_size": 2.9, "mean_absolute_difference_in_changes_between_members_as_percent_of_their_mean_size": 14.2}, "r²SCAN-D4 against ωB97M-V": {"on_each_member's_sign": {"agree": 8, "disagree": 0}, "on_each_pair's_order": {"agree": 20, "disagree": 0, "too_close_to_tell": 8}, "mean_difference": -13.8, "mean_absolute_difference_as_percent_of_the_mean_size": 5.2, "mean_absolute_difference_in_changes_between_members_as_percent_of_their_mean_size": 23.4}, "ωB97M(2) against ωB97M-V": {"on_each_member's_sign": {"agree": 8, "disagree": 0}, "on_each_pair's_order": {"agree": 19, "disagree": 0, "too_close_to_tell": 9}, "mean_difference": 0.775, "mean_absolute_difference_as_percent_of_the_mean_size": 0.6, "mean_absolute_difference_in_changes_between_members_as_percent_of_their_mean_size": 10.5}}}]}